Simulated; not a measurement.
{"formula": "YbRu2Si2", "space_group": "I4/mmm", "property": "relaxed structure and formation energy", "method": {"name": "r²SCAN", "program": "our DFT code", "known_error": "On alloys and other crystals with few anions or none in our tests, it missed measured formation enthalpies by 0.05 eV per atom and volumes by 1.5% on average."}, "notes": ["A learned potential took the relaxation's first steps, and DFT finished it. No distortion of lower symmetry was looked for, except any that an order of spins or orbitals brings, so the crystal may be unstable against one.", "The values with spin–orbit coupling rest on a further run, with no atom moved and the spins started along c. All the others leave it out. In our tests on six compounds, our DFT code and VASP differed by 0.01 eV per atom on average in the coupling's effect on the formation energy.", "The hull is built from a list of measured and predicted phases of these elements, in the same method. Most of those were relaxed by a learned potential and then loosely by DFT, which in a few left the potential's cell as it was.", "In our tests the cohesive energies of 22 transition metals missed by 0.4 eV per atom on average, and a compound carries its elements' errors in proportion.", "The states at the Fermi level are averaged over about 0.1 eV.", "The formation energy is relative to fcc Yb, hcp Ru and diamond Si.", "Our list of phases has no other structure of this formula, so none was compared.", "r²SCAN binds trivalent Yb too weakly, by about 0.6 eV for each Yb atom beyond its usual error, and divalent YbCl₂ by 0.4, in our tests against measurement. It also puts Yb's filled 4f levels too high, which narrows the gap of a compound of divalent Yb or closes it."], "caution": "Some of these results are doubtful; see the notes after them.", "values": {"formation_energy_eV_per_atom": -0.865, "energy_above_hull_meV_per_atom": 0, "cohesive_energy_eV_per_atom": 5.66, "band_gap_eV": 0.0, "states_at_fermi_level_per_eV_per_atom": 1.16, "unenhanced_sommerfeld_coefficient_mJ_per_K2_per_mol_of_atoms": 2.74, "density_g_per_cm3": 8.66, "volume_Å3_per_atom": 16.53, "magnetic_order": "antiferromagnetic", "kind_of_order_is_decided_in_this_method": true, "net_moment_μB_per_formula_unit": 0.0, "formation_energy_with_spin_orbit_eV_per_atom": -0.877, "band_gap_with_spin_orbit_eV": 0.0, "states_at_fermi_level_with_spin_orbit_per_eV_per_atom": 1.77, "dimensions_of_bonding": 3, "is_polar": false, "nearest_neighbours_Å": {"Ru–Si": 2.36, "Yb–Ru": 3.16}, "neighbours": {"Yb": "8 Ru at 3.16 Å and 8 Si at 3.21 Å [2 more Si at 3.49 Å]", "Ru": "4 Si at 2.36 Å, 4 Ru at 2.95 Å and 4 Yb at 3.16 Å", "Si": "4 Ru at 2.36 Å, 1 Si at 2.55 Å and 4 Yb at 3.21 Å [1 more Yb at 3.49 Å]"}, "lowest_mixture_of_other_formulas": [{"formula": "YbRuSi", "space_group": "P4/nmm", "share_of_atoms": 0.6, "formation_energy_eV_per_atom": -0.788, "structure_is_by_analogy": true}, {"formula": "RuSi", "space_group": "P2_13", "share_of_atoms": 0.4, "formation_energy_eV_per_atom": -0.66, "structure_is_from": "the Materials Project"}], "energy_above_that_mixture_meV_per_atom": -129}, "structure": {"cell": {"a": 4.167, "c": 9.524}, "sites": [["Yb", "2a", 0, 0, 0], ["Ru", "4d", 0, 0.5, 0.25], ["Si", "4e", 0, 0, 0.3664]], "relaxed_in": "r²SCAN", "before_relaxation": {"source": "a calculated one from the Materials Project", "space_group": "I4/mmm", "cell": {"a": 4.222, "c": 9.432}, "sites": [["Yb", "2a", 0, 0, 0], ["Ru", "4d", 0, 0.5, 0.25], ["Si", "4e", 0, 0, 0.3656]]}}, "notes_on_the_results": {"notes": ["The relaxed crystal is itself among the listed phases, one from the Materials Project, and the Materials Project or the COD lists a sample in its space group.", "DFT often gives a metal weak moments that the real one lacks, so this one's may not be real.", "Spin–orbit coupling's change in the states at the Fermi level is so large that it may come from a sharp peak in the density of states, and is then unreliable.", "Spin–orbit coupling takes its largest spin moment from 0.36 to 0.24 μB."]}, "run_times": {"relaxation_and_ground_state": ["Our DFT code, r²SCAN single point, 9 runs: from 7 s (5 atoms, 400 k-points, light settings) to 2.5 min (10 atoms, 216 k-points, spin-polarised, light settings) on 4 vCPUs (AMD EPYC), summing to 7.0 min.", "Our DFT code, r²SCAN single point, 2 runs (10 atoms, spin-polarised): 42 s (256 k-points, light settings) and 9.4 min (576 k-points) on 16 vCPUs (AMD EPYC).", "Our DFT code, r²SCAN relaxation (5 atoms, 512 k-points, spin-polarised, 5 steps): 2.1 min on 4 vCPUs (AMD EPYC).", "Our DFT code, r²SCAN single point with band energies (10 atoms, 576 k-points, bands at 414 k-points, spin-polarised): 10 min on 16 vCPUs (AMD EPYC).", "Our DFT code, r²SCAN single point with density of states (10 atoms, 147 k-points, 1,176-point k-mesh for the density of states, spin-polarised): 82 s on 16 vCPUs (AMD EPYC).", "Our DFT code, r²SCAN+SOC single point with density of states (10 atoms, 147 k-points, 1,176-point k-mesh for the density of states): 5.9 min on 16 vCPUs (AMD EPYC).", "Together these used 8.0 vCPU-hours."]}}